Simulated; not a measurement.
{"formula": "RuGe", "space_group": "Pnma", "property": "plasma frequency and Fermi velocity", "method": {"name": "r²SCAN", "program": "The DFT code and BoltzTraP2 26.3.1", "known_error": "In our tests on 28 metals, its plasma frequencies missed the measured ones by 13% in the median and were mostly too high, most of all in the magnets Fe and FeSn, at 1.7 and 2.6 times the measured."}, "notes": ["BoltzTraP2 interpolated the bands from 726 irreducible k-points. The sums over the Fermi surface are at 300 K, without spin–orbit coupling. The plasma frequency is Drude's, unscreened. All electrons are taken to have one mean free path λ, which isn't calculated. Correlations that make electrons heavier are left out."], "caution": "The crystal's structure or ground state is in some doubt; see the notes after the results.", "values": {"plasma_frequency_eV": 3.29, "rms_fermi_velocity_1e5_m_per_s": 2.87, "resistivity_times_mean_free_path_1e-16_ohm_m2": 14.1, "lowest_plasma_frequency_eV": 3.01, "highest_plasma_frequency_eV": 3.42, "resistivity_times_mean_free_path_along_best_axis_1e-16_ohm_m2": 13.0, "resistivity_times_mean_free_path_along_worst_axis_1e-16_ohm_m2": 16.3}, "structure": {"cell": {"a": 5.929, "b": 3.074, "c": 6.455}, "sites": [["Ru", "4c", 0.0085, 0.25, 0.1968], ["Ge", "4c", 0.1901, 0.25, 0.5562]], "relaxed_in": "r²SCAN", "starting_structure": "a calculated one from the Alexandria database"}, "ground_state": {"method": "r²SCAN", "program": "dft", "energy_above_hull_meV_per_atom": 56, "magnetic_order": "none"}, "notes_on_the_results": {"notes": ["The plasma frequency is 3.42 eV along b, 3.41 along c and 3.01 along a, with a root mean square of 3.29. On their own k-mesh, these sums have 0.74 states per eV and atom at the Fermi level.", "The resistivity times λ is 13.0 × 10⁻¹⁶ Ω m² along c, 13.5 along b and 16.3 along a, with a harmonic mean of 14.1.", "The remaining notes are on the crystal's structure and ground state.", "Another structure of this formula, one from the Materials Project in space group P2_13, lies 49 meV per atom below the crystal."]}, "run_times": {"this_property": ["r²SCAN single point with band energies (8 atoms, 400 k-points, bands at 125 k-points): 21 s on 4 vCPUs (AMD EPYC).", "r²SCAN single point with band energies, 4 runs (8 atoms, 400 k-points): from 8 s (bands at 288 k-points) to 14 s (bands at 726 k-points) on 16 vCPUs (AMD EPYC), summing to 47 s.", "BoltzTraP2, band interpolation and Boltzmann transport, 3 runs (8 atoms, 6 bands): from 3 s (125 irreducible k-points) to 4 s (726 irreducible k-points) on 4 vCPUs (AMD EPYC), summing to 10 s.", "Together these used 15 vCPU-minutes."]}}